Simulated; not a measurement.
{"formula": "Y3ScO4Br4", "space_group": "Amm2", "property": "spin–orbit splittings at the band edges", "method": {"name": "r²SCAN with spin–orbit coupling", "program": "dft", "known_error": "In our tests on 11 semiconductors with no atom heavier than tellurium, r²SCAN's split-off energies were typically 5% under the measured ones (in Carrier and Wei, arXiv:cond-mat/0403409), while its gaps are usually too narrow, and its spin splittings have had only one test against measurement (Sakano et al., arXiv:1205.3005)."}, "notes": ["The bands, and so the gap, were made self-consistent with spin–orbit coupling, with no atom moved.", "Coordinates of k are in the reciprocal axes of the conventional cell.", "The remaining notes are on the crystal's structure and ground state.", "The gap in r²SCAN+rVV10 is typically 20 to 30% too narrow, by our tests."], "caution": "Some of these results are doubtful; see the notes after them.", "structure": {"cell": {"a": 3.778, "b": 7.546, "c": 16.529}, "sites": [["Y", "2a", 0, 0, 0], ["Y", "4e", 0.5, 0.2492, 0.1412], ["Sc", "2a", 0, 0, 0.516], ["O", "2b", 0.5, 0, 0.0715], ["O", "2b", 0.5, 0, 0.5707], ["O", "4d", 0, 0.243, 0.5713], ["Br", "2a", 0, 0, 0.2386], ["Br", "2a", 0, 0, 0.74], ["Br", "4e", 0.5, 0.2455, 0.4073]], "relaxed_in": "r²SCAN+rVV10", "starting_structure": "a calculated one, made by putting other elements into a structure from the Materials Project or the Crystallography Open Database and relaxing it with the learned potential PET-OMat"}, "values": {"r²SCAN_gap_without_the_coupling_eV": 4.23, "r²SCAN_gap_with_the_coupling_eV": 4.11, "valence_top_at": "Γ", "conduction_bottom_at": "near k = (0.5, 0.31, 0.97)", "valence_spin_splitting_meV": 0, "valence_spin_splitting_coefficient_α_eV_Å": "under 0.05", "conduction_spin_splitting_meV": 11}, "ground_state": {"method": "r²SCAN+rVV10", "program": "dft", "energy_above_hull_meV_per_atom": 14, "magnetic_order": "none"}, "notes_on_the_results": {"notes": ["Without the coupling, the valence edge at Γ has three levels within 104 meV. With it, the second pair of levels there lies 75 meV lower than the first, and the third 326 meV lower. The closest fit to one threefold level has a split-off energy of 278 meV. That doesn't count as a value, since without the coupling another level lies only 170 meV beyond them, and may be among those pairs.", "Without the coupling, the conduction edge isn't a threefold level that lies clear of the other bands, so it gets no split-off energy.", "Spins at the valence edge: the band's two branches lie within 1 meV of each other. Near Γ they have no splitting that is linear in k, or one with a coefficient under 0.05 eV Å. The fit gives about 0.042, which is too small to be resolved here.", "Spins at the conduction edge: the band's two branches lie 11 meV apart, with their spins along [1 0 0]. The edge is a valley away from the k-points at which time reversal makes them meet, so it has no linear coefficient."]}, "run_times": {"this_property": ["r²SCAN single point, 2 runs (12 atoms): 12 s (40 k-points) and 27 s (150 k-points) on 4 vCPUs (Intel Xeon).", "r²SCAN single point with band energies, 2 runs (12 atoms, 40 k-points): 21 s (bands at 27 k-points) and 32 s (bands at 66 k-points) on 4 vCPUs (Intel Xeon).", "r²SCAN+SOC single point with band energies (12 atoms, 40 k-points, with a search for the band edges over many further k-points): 38 s on 16 vCPUs (Intel Xeon).", "Together these used 16 vCPU-minutes."]}}